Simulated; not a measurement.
{"formula": "Te2S3Cl", "space_group": "P-1", "property": "effective masses", "method": {"name": "r²SCAN+rVV10 without spin–orbit coupling or phonons, as the bare bands' conductivity masses, averaged over each edge's carriers at 300 K", "program": "The DFT code and BoltzTraP2 26.3.1", "known_error": "In our tests against HSE06 with spin–orbit coupling, r²SCAN's mean masses were 8% off for the electrons of 12 semiconductors and 13% off for the holes of nine, which were mostly too light."}, "notes": ["A carrier's mass is the harmonic mean over directions.", "The distance to the next band is the least at one k-point, among the states within 0.1 eV of the edge.", "Spin–orbit coupling on its heavy atoms can change the masses markedly.", "Coordinates of k are in the reciprocal axes of the conventional cell.", "The remaining notes are on the crystal's structure and ground state.", "The gap in r²SCAN+rVV10 is typically 20 to 30% too narrow, by our tests."], "values": {"electron_mass_mₑ": 0.57, "electron_masses_by_direction_mₑ": {"at 6° from [101]": 0.26, "at 18° from the normal to the ac plane": 0.79, "at 23° from [10−1]": 4.5}, "electron_mass_within_layers_mₑ": 0.66, "electron_density_of_states_mass_mₑ": 1.9, "effective_density_of_conduction_states_at_300_K_per_cm3": 6.4e+19, "conduction_bottom_at": "near k = (0.3, −0.21, 0.24)", "distance_to_the_next_conduction_band_eV": 0.38, "hole_mass_mₑ": 1.2, "hole_masses_by_direction_mₑ": {"at 5° from the normal to the ac plane": 0.6, "at 22° from the normal to the bc plane": 1.7, "at 19° from c": 3.6}, "hole_mass_within_layers_mₑ": 1.2, "hole_density_of_states_mass_mₑ": 2.0, "effective_density_of_valence_states_at_300_K_per_cm3": 7.1e+19, "valence_top_at": "near k = (−0.01, 0.05, 0.43)", "distance_to_the_next_valence_band_eV": 0.37}, "structure": {"cell": {"a": 6.224, "b": 6.98, "c": 8.363, "alpha": 95.57, "beta": 109.83, "gamma": 103.47}, "sites": [["Te", "2i", 0.0606, 0.0841, 0.2219], ["Te", "2i", 0.2865, 0.6575, 0.2242], ["S", "2i", 0.0743, 0.6062, 0.8192], ["S", "2i", 0.2779, 0.1353, 0.0229], ["S", "2i", 0.434, 0.6183, 0.5299], ["Cl", "2i", 0.2823, -0.0038, 0.6365]], "relaxed_in": "r²SCAN+rVV10", "starting_structure": "a calculated one from the Alexandria database"}, "ground_state": {"method": "r²SCAN+rVV10", "program": "dft", "energy_above_hull_meV_per_atom": 32, "magnetic_order": "none"}, "run_times": {"this_property": ["r²SCAN+rVV10 single point with band energies, 5 runs (12 atoms, 36 k-points): from 14 s (bands at 99 k-points) to 30 s (bands at 320 k-points) on 16 vCPUs (Intel Xeon), summing to 96 s.", "r²SCAN+rVV10 single point with band energies (12 atoms, 36 k-points, bands at 2 k-points): 15 s on 4 vCPUs (Intel Xeon).", "BoltzTraP2, band interpolation and Boltzmann transport (12 atoms, 5 bands, 606 irreducible k-points): 7 s on 4 vCPUs (AMD EPYC).", "Together these used 27 vCPU-minutes."]}}